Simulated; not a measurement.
{"formula": "Cu4GeP10", "space_group": "R3m", "property": "electric field gradients and quadrupole couplings", "method": {"name": "r²SCAN", "program": "dft", "known_error": "In our tests on 74 crystals, 83 quadrupole couplings of various elements lay typically 10% from the measured ones, and within 25% four times in five, though small ones can be far off."}, "notes": ["The gradients are for atoms at rest. Vzz is the tensor's principal value of largest size. A coupling is the size of eQVzz/h, for the isotope's tabulated quadrupole moment Q (Stone, IAEA, INDC(NDS)-0833, 2021). A site's number counts its element's sites in the structure's order."], "caution": "The crystal's structure or ground state is in some doubt; see the notes after the results.", "structure": {"cell": {"a": 7.232, "c": 17.896}, "sites": [["Cu", "3a", 0, 0, 0], ["Cu", "9b", 0.1588, 0.8412, 0.2094], ["Ge", "3a", 0, 0, 0.4124], ["P", "3a", 0, 0, 0.8737], ["P", "9b", 0.1629, 0.8371, 0.8326], ["P", "9b", 0.1657, 0.8343, 0.711], ["P", "9b", 0.1704, 0.8296, 0.3331]], "relaxed_in": "r²SCAN", "starting_structure": "a guess, made by putting other elements into another crystal's structure, and relaxing or resizing it with learned potentials"}, "values": {"sites": {"Cu1": {"Vzz_1e21_V_per_m2": -0.64, "asymmetry": 0.0, "Vzz_axis": "along c (towards a neighbouring P)", "isotope": "63Cu", "quadrupole_coupling_size_MHz": 3.39, "highest_NQR_line_MHz": 1.7}, "Cu2": {"Vzz_1e21_V_per_m2": 8.75, "asymmetry": 0.31, "Vzz_axis": "at 75° to its shortest bond (to P)", "isotope": "63Cu", "quadrupole_coupling_size_MHz": 46.6, "highest_NQR_line_MHz": 23.7}, "Ge": {"Vzz_1e21_V_per_m2": -6.05, "asymmetry": 0.0, "isotope": "73Ge", "quadrupole_coupling_size_MHz": 28.7, "highest_NQR_line_MHz": 4.78}, "P1": {"Vzz_1e21_V_per_m2": -7.21, "asymmetry": 0.0}, "P2": {"Vzz_1e21_V_per_m2": -9.87, "asymmetry": 0.73}, "P3": {"Vzz_1e21_V_per_m2": -8.16, "asymmetry": 0.17}, "P4": {"Vzz_1e21_V_per_m2": -7.44, "asymmetry": 0.59}}}, "ground_state": {"method": "r²SCAN", "program": "dft", "energy_above_hull_meV_per_atom": 24, "magnetic_order": "none"}, "notes_on_the_results": {"notes": ["By Löwdin's projections, Cu1's d orbitals hold 9.71 electrons, and dxy + dx²−y² − (dxz + dyz)/2 − dz² is −0.01, with z along the axis of Vzz; Cu2's d orbitals hold 9.74 electrons, and dxy + dx²−y² − (dxz + dyz)/2 − dz² is −0.08, with z along the axis of Vzz. These counts move charge from anions to cations, so they compare only between sites with like neighbours, and to about 0.03 electron. A positive imbalance makes Vzz more positive, but uneven p orbitals, which aren't counted, often outweigh it.", "The remaining notes are on the crystal's structure and ground state.", "In r²SCAN, a gap as narrow as this crystal's is often half the real one, or less."]}, "run_times": {"this_property": ["r²SCAN single point with electric field gradients (15 atoms, 5×5×5 k-mesh): 18 s on 4 vCPUs (AMD EPYC).", "r²SCAN single point (15 atoms, 5×5×5 k-mesh): 37 s on 4 vCPUs (Intel Xeon).", "Together these used 3.7 vCPU-minutes."]}}